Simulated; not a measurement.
{"formula": "CaO", "space_group": "Fm-3m", "property": "sound speeds, the Debye temperature, and rough estimates of the thermal conductivity", "method": {"name": "Christoffel's equation for sound, starting from the crystal as relaxed in r²SCAN+rVV10", "program": "dft", "run_in": "r²SCAN+rVV10", "by_quantity": ["Debye temperature, longitudinal speed of sound, transverse speed of sound: r²SCAN+rVV10, from the elastic constants"], "in_general": "The elastic constants, from strained cells in the ground state's own method, give the speeds and the Debye temperature. Cahill's model gives the conductivity of a glass, and Slack's formula a rough one for the crystal, with no scattering calculated and the anharmonicity guessed from Poisson's ratio. In our test on 51 measured crystals, with r²SCAN's elastic constants, Slack's was typically off by a factor of 2.6, either way. The ground state's own program gives the stresses. Our own scripts fit the elastic constants to them, and apply the published formulas."}, "structure": {"cell": {"a": 4.78}, "sites": [["Ca", "4a", 0, 0, 0], ["O", "4b", 0.5, 0.5, 0.5]], "relaxed_in": "r²SCAN+rVV10", "starting_structure": "a measured one from the Crystallography Open Database"}, "values": {"longitudinal_sound_speed_of_a_polycrystal_in_km/s": 8.25, "shear_sound_speed_of_a_polycrystal_in_km/s": 4.96, "Debye_mean_of_the_sound_speeds_in_km/s": 5.49, "highest_sound_speed_in_any_direction_in_km/s": 8.43, "lowest_sound_speed_in_any_direction_in_km/s": 4.82, "acoustic_impedance_of_a_polycrystal_in_MRayl": 28.1, "Debye_temperature_from_the_elastic_constants_in_K": 684, "least_lattice_thermal_conductivity_at_300_K_by_Cahill's_model_in_W/(m_K)": 1.34, "lattice_thermal_conductivity_at_300_K_by_Slack's_formula_in_W/(m_K)": 80.3}, "notes_on_the_results": {"notes": ["Sound, from the elastic constants by the DFT code's r²SCAN+rVV10: in a polycrystal 8.25 km/s lengthwise and 4.96 in shear, from a bulk modulus of 120 GPa, a shear modulus of 84.0 GPa and a density of 3.41 g/cm³. Its acoustic impedance is 28.1 MRayl.", "The three waves' speeds in km/s are 8.43, 4.82 and 4.82 along a. Over all directions they range from 4.82 to 8.43.", "Debye temperature: 684 K, from a mean speed of 5.49 km/s, which is over the single crystal's directions and weights the slowest waves most.", "Cahill's model gives 1.34 W/(m K) at 300 K for the conductivity that its lattice would have as a glass, which is roughly the least that it could have.", "Slack's formula gives 80 W/(m K) at 300 K, for 2 atoms in the primitive cell and a Grüneisen parameter of 1.35, which is only guessed from Poisson's ratio, 0.22. No scattering of phonons was calculated."]}, "run_times": {"this_calculation": ["r²SCAN+rVV10 relaxation in a fixed cell for the elastic constants, 2 runs (2 atoms, 9×9×9 k-mesh, 1 step): 3 to 10 s each on 4 vCPUs (Intel Xeon)."]}}